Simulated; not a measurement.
{"property": "adsorption energy", "adsorbate": "H", "adsorbate_name": "hydrogen atom", "adsorbate_formula": "H", "surface": "Cu(100), with half a layer of Cl in fourfold hollows (c(2×2))", "series": ["Adsorption of single atoms on Cu(100), with half a layer of Cl in fourfold hollows (c(2×2)), changing the element"], "definition": "The energy of the slab with one adsorbate, less those of the relaxed clean slab and the free adsorbate, so that a negative one means binding. It has no zero-point, thermal or spin–orbit term.", "method": "Plane-wave PAW DFT, with a dipole correction and Gaussian smearing of 0.2 eV, extrapolated to none. r²SCAN+rVV10 relaxed the slabs at a cutoff of 570 eV with a shifted 2×2 mesh, and their energies are single points with a shifted 4×4 mesh. rev-vdW-DF2, vdW-DF2 and RPBE each relaxed the lowest structure and its references again, with no search of its own (so a looser form may be lower in it) and with the slab scaled to its own lattice, at 510 eV (570 for vdW-DF2). The free adsorbate is in a box, at Γ with 0.01 eV of smearing. The DFT code's cutoffs are the middle of a smooth edge, and its single points have its search for lower electronic states. The slab's runs have no spin, and that with the adsorbate was tested for a magnetic state.", "slab": "The slab was cut from the bulk crystal, with 4 atomic layers. The lowest 2 are held at the bulk's places. Its cell has 64 Cu and 8 Cl, and one adsorbate on one side, which is 0.99 per nm².", "search": "The learned potential PET-MAD with D3 and another learned potential proposed poses from 128 starts and 8 further moves. DFT took a few steps in 7 trials, and went on to relax 2. The search didn't look for reactions with the surface or for sites beneath it, which may lie lower. Starts were put in contact, so a barrier may lie between the gas and a structure here.", "known_errors": "This sort of face wasn't checked against measurements. On others r²SCAN+rVV10 mostly bound small adsorbates too strongly, with mean errors of 23% for atoms, radicals and CO on bare metals, 31% for other molecules there and 41% on bare conducting compounds. Against the RPA on its own structures, on Cu, Ru, Mo and TiN, r²SCAN+rVV10 bound molecules more strongly by 0.42 eV on average (44%, in 38 cases), and atoms and radicals by 0.45 eV (12%, in 17). rev-vdW-DF2 did so by 21% and 13%. In 70 random cases, two searches that were at least as thorough as this one differed by over 0.05 eV in five (by up to 1.2 eV, or about 50%), and in a sixth only one of them found a minimum with the molecule whole. So a lower structure is missed in a few per cent or more. In 25 cases, 1.3 to 2 times the area moved the energy by 0.02 eV on average (1%), and 0.19 at most. On ten metallic faces two more held layers moved CO's and O's energies by 0.06 eV on average (2%), and by 0.13 at most.", "adsorption_energy_eV": {"r²SCAN+rVV10": -2.33, "rev-vdW-DF2": -2.31, "vdW-DF2": -2.0, "RPBE": -2.05}, "agreement": "The 4 functionals agree on the sign. They span 0.33 eV, or 14% of r²SCAN+rVV10's value.", "the_same_from_half_of_H2_eV": {"r²SCAN+rVV10": 0.0, "rev-vdW-DF2": 0.12, "vdW-DF2": 0.45, "RPBE": 0.24}, "in_r²SCAN+rVV10": {"geometry": {"about": "A bond here is a distance within 0.4 Å of the sum of two covalent radii, or 0.3 Å with H.", "binding": "It is bonded to 5 Cu of the surface.", "bonds_to_the_surface": {"adsorbate H to surface Cu": {"ang": [1.81], "bond_index_ICOBI": [0.1]}, "adsorbate H to surface Cu (which had 2 Cl among its neighbours)": {"ang": [1.81, 1.81, 1.81, 1.81], "bond_index_ICOBI": [0.1, 0.1, 0.1, 0.1]}}, "height_of_its_lowest_H_over_the_outermost_Cl_ang": -1.66, "largest_move_in_the_slab_but_for_H_ang": {"Cl": 0.07}, "shortest_distance_to_its_periodic_images_ang": 10.07}, "parts_of_the_energy_eV": {"straining_the_slab": 0.06, "joining_the_two_in_those_shapes": -2.39}, "rVV10's_term_within_the_whole_eV": -0.04, "bader_charges_e": {"net_on_the_adsorbate's_atoms": -0.31, "at_its_closest_bonds_before_and_after": {"surface Cu": [0.01, 0.1], "surface Cu (which had 2 Cl among its neighbours)": [0.26, 0.32]}}, "work_function_clean_and_covered_eV": [5.36, 5.39], "d_band_centre_of_the_clean_site_from_the_fermi_level_eV": {"Cu": -2.84}, "moments_muB": {"free_adsorbate": 1.0, "clean_slab": 0.0, "slab_with_the_adsorbate": 0.0, "of_which_on_the_adsorbate_by_hirshfeld": 0.0}, "vibrations": {"about": "Harmonic and unscaled. The slab is fixed. Modes against the surface are rough, and those under 100 cm⁻¹ aren't listed.", "adsorbed_per_cm": [954, 942, 834], "change_of_zero_point_energy_on_adsorption_eV": 0.17}, "other_relaxed_structures": [{"binding": "It has become HCl (with Cl from the slab, with no bond to the surface). Within the slab 4 Cu–Cl bonds opened.", "energy_from_the_same_zero_eV": -1.38}], "structure": {"about": "In Å, from the slab's nearest atom, with z along the outward normal.", "cell_ang": [[10.07, 0.0, 0.0], [0.0, 10.07, 0.0], [0.0, 0.0, 24.0]], "adsorbate": ["H 0.00 0.00 1.81"], "nearest_atoms_of_the_slab": ["Cu 0.00 0.00 0.00", "Cu -1.28 1.28 1.82", "Cu 1.28 -1.28 1.82", "Cu -1.28 -1.28 1.82", "Cu 1.28 1.28 1.82", "Cl 0.00 -2.57 3.48", "Cl 2.57 0.00 3.48", "Cl -2.57 0.00 3.48", "Cl 0.00 2.58 3.48", "Cu -2.54 0.00 0.01", "Cu 0.00 2.54 0.01", "Cu 0.00 -2.54 0.01", "Cu 2.54 0.00 0.01"]}}, "as_the_other_functionals_relaxed_it": {"rev-vdW-DF2": {"lattice_longer_by_percent": 1.3, "bond_from_its_H_to_Cu_ang": 1.81}, "vdW-DF2": {"lattice_longer_by_percent": 5.4, "bond_from_its_H_to_Cu_ang": 1.85}, "RPBE": {"lattice_longer_by_percent": 3.2, "bond_from_its_H_to_Cu_ang": 1.83}}, "orbital_levels_from_the_vacuum_eV": {"about": "An empty level within 1.2 eV of the vacuum is left out.", "r²SCAN+rVV10": {"free_adsorbate": {"highest_filled": -7.98}}}, "runs_below": "They are those on the slab with its adsorbate, and any that ran out of memory. The references' had like inputs, and are left out with their warnings. The first steps were stopped after six on purpose, which the DFT code can call a failure.", "run_times": ["relaxations with a learned potential, and not DFT (73 atoms): 6 s on one shared H100.", "search for poses with the learned potential PET-MAD-S 1.6.0 and D3 (73 atoms): 471 s on 16 vCPUs (AMD EPYC).", "r²SCAN+rVV10 first steps from several poses in the DFT code, 3 runs (73 atoms): 248 to 1,093 s each on 8 vCPUs (AMD EPYC).", "r²SCAN+rVV10 forces at displaced structures, for vibrations, in the DFT code (73 atoms): 420 s on 8 vCPUs (AMD EPYC).", "r²SCAN+rVV10 single point (73 atoms): 598 s on 32 vCPUs (AMD EPYC).", "r²SCAN+rVV10 single point (73 atoms): 220 s on 16 vCPUs (AMD EPYC).", "rev-vdW-DF2 relaxation (73 atoms): 125 s on 8 vCPUs (AMD EPYC).", "rev-vdW-DF2 single point (73 atoms): 154 s on 16 vCPUs (AMD EPYC).", "vdW-DF2 relaxation (73 atoms): 159 s on 8 vCPUs (AMD EPYC).", "vdW-DF2 single point (73 atoms): 176 s on 16 vCPUs (AMD EPYC).", "RPBE relaxation (73 atoms): 89 s on 8 vCPUs (AMD EPYC).", "RPBE single point (73 atoms): 75 s on 16 vCPUs (AMD EPYC)."]}